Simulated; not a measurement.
{"formula": "Mg3AsP", "space_group": "P2_1/m", "property": "electric field gradients and quadrupole couplings", "method": {"name": "r²SCAN+rVV10", "program": "dft", "known_error": "In our tests on 74 crystals, 83 quadrupole couplings of various elements lay typically 10% from the measured ones, and within 25% four times in five, though small ones can be far off."}, "notes": ["The gradients are for atoms at rest. Vzz is the tensor's principal value of largest size. A coupling is the size of eQVzz/h, for the isotope's tabulated quadrupole moment Q (Stone, IAEA, INDC(NDS)-0833, 2021). A site's number counts its element's sites in the structure's order.", "The remaining notes are on the crystal's structure and ground state.", "The gap in r²SCAN+rVV10 is typically 20 to 30% too narrow, by our tests."], "structure": {"cell": {"a": 6.313, "b": 4.319, "c": 8.962, "beta": 93.84}, "sites": [["Mg", "2e", 0.0168, 0.25, 0.127], ["Mg", "2e", 0.5257, 0.25, 0.1559], ["Mg", "2e", 0.974, 0.25, 0.6229], ["As", "2e", 0.7332, 0.25, 0.8881], ["P", "2e", 0.8164, 0.25, 0.3544]], "relaxed_in": "r²SCAN+rVV10", "starting_structure": "a calculated one from the Alexandria database"}, "values": {"sites": {"Mg1": {"Vzz_1e21_V_per_m2": -1.35, "asymmetry": 0.15, "isotope": "25Mg", "quadrupole_coupling_size_MHz": 6.51, "highest_NQR_line_MHz": 1.94}, "Mg2": {"Vzz_1e21_V_per_m2": -1.92, "asymmetry": 0.2, "isotope": "25Mg", "quadrupole_coupling_size_MHz": 9.25, "highest_NQR_line_MHz": 2.75}, "Mg3": {"Vzz_1e21_V_per_m2": 1.94, "asymmetry": 0.67, "isotope": "25Mg", "quadrupole_coupling_size_MHz": 9.33, "highest_NQR_line_MHz": 2.6}, "As": {"Vzz_1e21_V_per_m2": 1.66, "asymmetry": 0.5, "Vzz_axis": "along b", "isotope": "75As", "quadrupole_coupling_size_MHz": 12.5, "highest_NQR_line_MHz": 6.48}, "P": {"Vzz_1e21_V_per_m2": 0.88, "asymmetry": 0.78}}}, "ground_state": {"method": "r²SCAN+rVV10", "program": "dft", "energy_above_hull_meV_per_atom": 100, "magnetic_order": "none"}, "notes_on_the_results": {"notes": ["By Löwdin's projections, As's p orbital along the axis of Vzz holds 1.67 electrons, and the two across it 1.69 each on average. These counts move charge from anions to cations, so they compare only between sites with like neighbours, and to about 0.03 electron. In our tests an imbalance of under 0.2 electron followed the gradient poorly."]}, "run_times": {"this_property": ["r²SCAN+rVV10 single point with electric field gradients (10 atoms, 180 k-points): 7 s on 16 vCPUs (AMD EPYC).", "r²SCAN+rVV10 single point (10 atoms, 180 k-points): 11 s on 16 vCPUs (AMD EPYC).", "Together these used 4.8 vCPU-minutes."]}}